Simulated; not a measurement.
{"formula": "Rb3MnH8", "space_group": "P6_3mc", "property": "effective masses", "method": {"name": "r²SCAN without spin–orbit coupling or phonons, as the bare bands' conductivity masses, averaged over each edge's carriers at 300 K", "program": "The DFT code and BoltzTraP2 26.3.1"}, "notes": ["A carrier's mass is the harmonic mean over directions.", "The distance to the next band is the least at one k-point, among the states within 0.1 eV of the edge.", "A density-of-states mass is that of one band with both spins which would hold as many carriers.", "The moments are held in their order, which a real crystal may have lost at 300 K. Another order, even of nearly the same energy, can halve or double a heavy mass.", "Values are capped at 50 mₑ. A heavier mass is only rough, and the interpolation's noise can make it far too light.", "Coordinates of k are in the reciprocal axes of the conventional cell.", "The remaining notes are on the crystal's structure and ground state.", "r²SCAN can choose the wrong magnetic order, or give one to a crystal that really has none."], "caution": "Some of these results are doubtful; see the notes after them.", "values": {"electron_mass_mₑ": 16, "electron_masses_by_direction_mₑ": {"in the ab plane": 14, "along c": 21}, "electron_density_of_states_mass_mₑ": 15, "effective_density_of_conduction_states_at_300_K_per_cm3": 1.4e+21, "conduction_bottom_at": "near k = (0, 0, 0.38)", "distance_to_the_next_conduction_band_of_its_spin_eV": 0.0, "distance_to_the_conduction_bottom_of_the_other_spin_eV": 0.69, "hole_mass_mₑ": 4.2, "hole_masses_by_direction_mₑ": {"in the ab plane": "over 50", "along c": 1.4}, "hole_density_of_states_mass_mₑ": 9.6, "effective_density_of_valence_states_at_300_K_per_cm3": 7.4e+20, "valence_top_at": "Γ", "distance_to_the_next_valence_band_of_its_spin_eV": 0.48, "distance_to_the_valence_top_of_the_other_spin_eV": 0.0}, "structure": {"cell": {"a": 8.127, "c": 6.593}, "sites": [["Rb", "6c", 0.1681, 0.8319, 0], ["Mn", "2b", "1/3", "2/3", 0.4916], ["H", "2a", 0, 0, 0.2498], ["H", "2b", "1/3", "2/3", 0.7284], ["H", "6c", 0.2239, 0.7761, 0.5545], ["H", "6c", 0.4185, 0.5815, 0.3308]], "relaxed_in": "r²SCAN", "starting_structure": "a calculated one from the Alexandria database"}, "ground_state": {"method": "r²SCAN", "program": "dft", "energy_above_hull_meV_per_atom": 35, "magnetic_order": "ferromagnetic"}, "notes_on_the_results": {"notes": ["Two bands of one spin meet at the conduction bottom, to within 5 meV.", "Holes, whose edge lies at Γ: 2300 mₑ in the ab plane and 1.39 along c, with a harmonic mean of 4.17. Their density-of-states mass, that of one band with both spins which would hold as many carriers as all their valleys do, is 9.56 mₑ. At the edge's own wavevector, the next band of its spin lies 0.79 eV lower. Among the states within 0.1 eV of the edge, that vertical distance falls to about 0.48 eV. The other spin's edge lies at about the same level.", "HSE06 puts the conduction bottom at A, so the electrons' masses may differ from these.", "The remaining notes are on the crystal's structure and ground state.", "Without a U, the gap in r²SCAN of a compound with moments on an open d shell can be several times too narrow."], "on_the_method": {"known_error": "We have no test on magnets or on bands as narrow as its electrons' and holes', whose masses depend strongly on the functional, and whose real carriers often hop as small polarons."}}, "run_times": {"this_property": ["r²SCAN single point with band energies, 6 runs (24 atoms, 6×6×6 k-mesh, spin-polarised): from 22 s (bands at 119 k-points) to 2.6 min (bands at 320 k-points) on 16 vCPUs, summing to 5.5 min.", "BoltzTraP2, band interpolation and Boltzmann transport (24 atoms, 8 bands, 118 irreducible k-points): 4 s on 4 vCPUs (Intel Xeon).", "Together these used 88 vCPU-minutes."]}}